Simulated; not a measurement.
{"formula": "Ni6Cu5In", "space_group": "P2/m", "property": "magnetic ground state among collinear orders", "method": {"name": "r²SCAN", "program": "dft", "known_error": "On metals of V to Ni other than oxides and halides in our tests, it told rightly whether a magnet has a net moment or is an antiferromagnet in 82 of 96, made strong magnets' net moments 14% too large on average, and gave moments to 13 of 22 that have no magnetic order. Its competing phases and elements may have used any of our builds. Put on one zero, their energies agreed within 0.13 meV per atom in nine of ten, but about one magnetic run in fifty ended in another state."}, "notes": ["The moments are spins alone, and a site's is that within a sphere whose radius is about 0.4 of its atom's shortest bond.", "A label such as Ni2 counts that element's sites, in the structure's order.", "Plain r²SCAN's moments in the antiferromagnetic metals that we tested were about right where the measured ones are large, but 1 to 2 μB too high where those are about 2 μB or less. Plain r²SCAN also gives moments, small or large, to many metals that have no magnetic order."], "caution": "Some of these results are doubtful; see the notes after them.", "values": {"magnetic_order": "antiferromagnetic", "kind_of_order_is_decided_in_this_method": false, "net_moment_μB_per_formula_unit": 0.0, "site_moments_μB": {"Ni2": [0.25, -0.25]}, "list_of_orders": [{"order": "the ground state's order (spins opposed in none of the Ni2–Ni2 pairs at 3.38 Å and all at 4.42 Å)", "energy_meV_per_magnetic_atom": -0.3}, {"order": "parallel spins", "energy_meV_per_magnetic_atom": 0}, {"order": "spins opposed in all of the Ni2–Ni2 pairs at 3.38 Å and all at 4.42 Å", "energy_meV_per_magnetic_atom": 0.2}, {"order": "spins opposed in all of the Ni2–Ni2 pairs at 3.38 Å and none at 4.42 Å", "energy_meV_per_magnetic_atom": 0.2}]}, "structure": {"cell": {"a": 4.309, "b": 5.197, "c": 6.215, "beta": 93.15}, "sites": [["Ni", "2i", 0, 0.2361, 0], ["Ni", "4o", 0.3345, 0.2424, 0.6569], ["Cu", "1d", 0.5, 0, 0], ["Cu", "2m", 0.1631, 0, 0.3309], ["Cu", "2n", 0.1542, 0.5, 0.3379], ["In", "1e", 0.5, 0.5, 0]], "relaxed_in": "r²SCAN", "starting_structure": "a calculated one from the Alexandria database"}, "ground_state": {"method": "r²SCAN", "program": "dft", "energy_above_hull_meV_per_atom": 91}, "notes_on_the_results": {"notes": ["By their coarse meshes of k-points, the list's energies can be several meV off.", "The magnetic order is undecided, since the lowest states are too close to rank with confidence. One of them has a net moment of 1.1 μB per formula unit, and the values are for another. Spins are parallel out to 4.31 Å, and opposed in all of the Ni2–Ni2 pairs at 4.42 Å and in none at 4.99 Å. The spins form (001) layers 1.9 to 4.3 Å apart, two up and two down. DFT often gives a metal weak moments that the real one lacks, so this one's may not be real.", "This is the lowest state found from 31 collinear starts. The list's distances and energies, per magnetic atom, are from rougher runs with fewer k-points, on the structure relaxed from parallel spins. With the two compared states relaxed and with the full k-points, this state lies 0.6 meV per magnetic atom below parallel spins. The list leaves out the state without moments, which lies at +2.7. The atoms that count as magnetic here are 2/3 of the Ni."]}}